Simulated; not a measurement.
{"step": "cyclo[CCCHCHCH]* → CCHCHCHC*", "face": "Al₃Sc(111)", "about": "Part of a network of reactions for the thermal atomic layer deposition of Al3Sc on itself. The slab was cut from the crystal at rev-vdW-DF2's lattice (a = 4.094 Å), and is 7.3 Å thick, with its lowest 50% of atoms held and Al and Sc outermost. In rev-vdW-DF2 it had the lowest surface energy of 9 endings of 5 low-index faces that aren't polar, each in its smallest cell, at chemical potentials midway between those of the film's equilibria with its two neighbouring solids. In rev-vdW-DF2's tests of this slab with Cl, CO and an adatom, a finer k-mesh than the energies' moved an energy of adsorption by up to 0.03 eV (2.3%), a wider cell (where the site was the same) by 0.04 eV (2.8%), and more held layers by 0.11 eV (7.6%), where the percentages are of those energies' mean size.", "method": "Plane-wave PAW DFT in our DFT code. rev-vdW-DF2 made the structures and vibrations, from starts that learned potentials proposed, and r²SCAN+rVV10, optB88-vdW and RPBE are single points on those structures. optB88-vdW is close kin to rev-vdW-DF2, so their agreement shows little, and RPBE has no dispersion, so it binds large fragments too weakly. A star marks what is adsorbed. Each fragment is alone in its cell on a clean face, where a film that grows is crowded and rough. Energies are electronic, with no zero-point energy unless they say so. The slab is Al48Sc16, with its lowest 32 atoms held, in a cell of 1.16 nm² by 25 Å, with a dipole correction. Its k-mesh is 2×2 shifted for structures and 3×3 shifted for energies, which are extrapolated from a Gaussian smearing of 0.2 eV. Each energy had a search for lower electronic states. rev-vdW-DF2's also tested for a magnet, and the other methods have spin only where it found one. Wavenumbers are with the slab held still, so by the reduced mass the stretch of a bond to one of its atoms is too low, by up to about half where that atom is much the lighter. Reactants and products are each at their lowest found, and apart, from runs that aren't among those timed here. Atoms count as bonded within 1.22 times the sum of their covalent radii plus 0.1 Å, and hollows of different stacking aren't told apart.", "search": "The learned potential PET-MAD began 18 scans and 40 guesses with the bonds half made, and refined the lowest, which it also tried at 24 other places. Another learned potential climbed from 32 copies of the lowest tops. DFT tried 2 of the lowest paths, and a lower one may exist. Moves between sites and conformers are taken to be faster than the step. One calculator jumped between all these structures, which is the likely cause of any warning on its trajectory's energy.", "known_errors": ["Against 15 barriers of small molecules on Ru, Rh, Ir and NiAl, derived from measurements (three are those of functionals that match molecular beams, one of them RPBE), the mean absolute error was 0.41 eV (46% of the mean size) in rev-vdW-DF2, 0.50 (55%) in r²SCAN+rVV10, 0.35 (39%) in optB88-vdW and 0.16 (18%) in RPBE. On average rev-vdW-DF2 put the 7 from the gas 0.56 eV (77%) too low, the 5 splittings on the surface 0.29 eV (31%) too low and the 3 recombinations 0.28 eV (22%) too high. In rev-vdW-DF2, 29 differences between them of over 0.2 eV (0.87 on average) were 58% off, and 86% had the right sign. So rev-vdW-DF2 missed our pass mark (0.2 eV and 25%, with differences under 50% off and 85% right in sign). RPBE met it. Trends between faces are barely tested. No measured case had a halogen, a precursor or a large ligand, or was on Mo or a silicide.", "A random 162 steps were searched again on PET-MAD alone, about three times as hard and from another seed. In rev-vdW-DF2 its top was over 0.1 eV lower (about 14% of a typical barrier) in 24, and that much higher in 11. Only 10 of the lower ones were converged saddles that lead to the products, and those were at most 0.5 eV lower.", "As a test of the program alone, VASP made r²SCAN+rVV10 single points on the same structures for 1099 steps of smaller fragments without spin. Its barriers differed from our DFT code's by a mean 0.004 eV (0.6% of their mean size), and by at most 0.03."], "outcome": "The top is a saddle that was converged on DFT's forces, with a negative curvature along its mode. DFT relaxations from its two sides gave the structures before and after it. Those could stop at 0.05 eV/Å, so either may be a shelf and no true minimum.", "top_above_the_reactants_eV": {"rev-vdW-DF2": 1.21, "r²SCAN+rVV10": 1.21, "optB88-vdW": 1.13, "RPBE": 1.07, "range": "0.14 eV, 12% of their mean size (0.08 eV without RPBE)"}, "reaction_energy_eV": {"rev-vdW-DF2": 0.82, "r²SCAN+rVV10": 0.81, "optB88-vdW": 0.7, "RPBE": 0.66, "range": "0.16 eV, 21% of their mean size (0.12 eV without RPBE)", "signs": "agree"}, "rates": {"about": "By transition-state theory, at kT/h over the highest in free energy of the top and the two sides, with no tunnelling, diffusion or count of equivalent paths. Where two fragments meet, a constant is per site, and is to be multiplied by both coverages. The adsorbate's atoms vibrate harmonically on a rigid slab, with imaginary modes and those under 50 cm⁻¹ raised to that, which understates the entropy of what is loosely bound.", "°C": [200, 300, 400], "forward": {"rev-vdW-DF2_zero_point_change_to_the_top_eV": -0.09, "rev-vdW-DF2_prefactor_over_the_top_at_300_°C_per_s": "2.8e+13", "log10_rate_constant_per_s": {"rev-vdW-DF2": [1.5, 3.6, 5.2], "r²SCAN+rVV10": [1.5, 3.6, 5.2], "optB88-vdW": [2.3, 4.3, 5.8], "RPBE": [3.0, 4.9, 6.2], "range": [1.5, 1.3, 1.0], "range_without_RPBE": [0.8, 0.7, 0.6]}}, "backward": {"rev-vdW-DF2_zero_point_change_to_the_top_eV": -0.02, "rev-vdW-DF2_prefactor_over_the_top_at_300_°C_per_s": "8.6e+12", "log10_rate_constant_per_s": {"rev-vdW-DF2": [9.0, 9.7, 10.2], "r²SCAN+rVV10": [8.9, 9.7, 10.2], "optB88-vdW": [8.6, 9.4, 9.9], "RPBE": [8.8, 9.5, 10.1], "range": [0.4, 0.3, 0.3], "range_without_RPBE": [0.4, 0.3, 0.3]}}}, "in_rev-vdW-DF2": {"apart": {"cyclo[CCCHCHCH]*": "C to 1 Al and 1 Sc (×2); C to 1 Sc (×3)", "CCHCHCHC*": "C to 2 Al and 1 Sc (×2)"}, "along_the_path": {"before": {"eV_against_the_top_on_the_structures_mesh": -0.69, "parting_C1–C2_Å": 1.56, "bonded": "C to 2 Al and 1 Sc (×2)"}, "top": {"eV_against_the_top_on_the_structures_mesh": 0.0, "parting_C1–C2_Å": 2.28, "bonded": "C to 2 Al and 1 Sc (×2)"}, "after": {"eV_against_the_top_on_the_structures_mesh": -0.24, "parting_C1–C2_Å": 2.92, "bonded": "C to 2 Al and 1 Sc (×2)"}}, "at_the_top": {"bonds_to_the_slab_Å": {"C1–Al(s)": [2.05, 2.05], "C1–Sc(s)": [2.3], "C2–Al(s)": [2.05, 2.05], "C2–Sc(s)": [2.3]}, "own_bonds_Å": {"C2–C3": 1.4, "C3–H4": 1.1, "C3–C5": 1.4, "C5–H6": 1.09, "C1–C7": 1.4, "C5–C7": 1.4, "C7–H8": 1.1}, "bader_charge_e": -2.69, "bader_charges_e": {"C1": -1.36, "C2": -1.36, "C3": -0.02, "H4": 0.04, "C5": -0.02, "H6": 0.03, "C7": -0.02, "H8": 0.04}, "work_function_eV": {"clean": 4.43, "with_it": 4.08}, "d_band_centre_of_the_bonded_atoms_when_clean_eV": 1.95, "largest_move_of_a_slab_atom_Å": 0.24, "wavenumbers_cm-1": "328i 83 146 213 280 302 380 506 534 626 728 803 820 896 1053 1084 1145 1190 1314 1411 1442 3019 3020 3103", "structure_Å": "C1 0.00 0.00 1.12; C2 1.14 1.97 1.12; C3 1.01 2.09 2.51; H4 1.28 3.03 3.01; C5 0.45 1.06 3.27; H6 0.35 1.12 4.36; C7 -0.16 0.05 2.51; H8 -0.84 -0.65 3.01; Sc(s) 0.00 -1.92 -0.15; Al(s) 1.62 0.38 -0.08; Al(s) -1.59 0.56 -0.05; Sc(s) 2.80 2.94 -0.15; Al(s) -0.14 3.07 -0.05"}}, "run_times": ["a search for a fragment's poses with the learned potential PET-MAD (72 atoms): 602 s on 16 vCPUs (AMD EPYC).", "a search for a step's saddles with the learned potential PET-MAD (72 atoms): 636 s on 16 vCPUs (AMD EPYC).", "rev-vdW-DF2 search for a saddle and its ends in our DFT code, with the learned potential PET-MAD choosing the steps (72 atoms): 429 s on 16 vCPUs (Intel Xeon).", "rev-vdW-DF2 relaxation of a slab in our DFT code (64 atoms): 17 s on 16 vCPUs (AMD EPYC).", "rev-vdW-DF2 single point on a slab in our DFT code, with a search for lower electronic states, 3 runs (64 to 72 atoms): 14 to 245 s each on 16 vCPUs (AMD EPYC).", "r²SCAN+rVV10 single point on a slab in our DFT code, with a search for lower electronic states, 2 runs (64 to 72 atoms): 59 to 109 s each on 16 vCPUs (AMD EPYC).", "optB88-vdW single point on a slab in our DFT code, with a search for lower electronic states, 2 runs (64 to 72 atoms): 23 to 44 s each on 16 vCPUs (AMD EPYC).", "RPBE single point on a slab in our DFT code, with a search for lower electronic states, 2 runs (64 to 72 atoms): 12 to 30 s each on 16 vCPUs (AMD EPYC).", "searches for saddles and their ends with a learned potential, and not DFT (72 atoms): 25 s on one shared H100.", "rev-vdW-DF2 force constants of an adsorbate by finite differences in our DFT code, 2 runs (72 atoms): 301 to 305 s each on 16 vCPUs (AMD EPYC)."]}